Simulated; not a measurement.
{"formula": "BaLa2VO5", "space_group": "Immm", "property": "magnetic ground state among collinear orders", "method": {"name": "r²SCAN+U (U = 1 eV on V)", "program": "dft", "known_error": "On oxides and halides with a U in our tests, it told rightly whether a magnet has a net moment or is an antiferromagnet in 158 of 184, missed measured ordered moments by 0.3 μB on average, and gave an order to 10 of 11 that really have none. Its competing phases and elements may have used any of our builds. Put on one zero, their energies agreed within 0.13 meV per atom in nine of ten, but about one magnetic run in fifty ended in another state."}, "notes": ["The moments are spins alone, and a site's is that within a sphere whose radius is about 0.4 of its atom's shortest bond.", "In our tests on oxides, the gap in r²SCAN with a U missed measured ones by 0.5 eV on average, and was about as often too wide as too narrow."], "caution": "Some of these results are doubtful; see the notes after them.", "structure": {"cell": {"a": 3.982, "b": 6.013, "c": 11.776}, "sites": [["Ba", "2a", 0, 0, 0], ["La", "4j", 0.5, 0, 0.2957], ["V", "2c", 0.5, 0.5, 0], ["O", "2d", 0.5, 0, 0.5], ["O", "8l", 0, 0.2391, 0.3593]], "relaxed_in": "r²SCAN+U (U = 1 eV on V)", "starting_structure": "a calculated one from the Open Quantum Materials Database"}, "values": {"magnetic_order": "antiferromagnetic", "kind_of_order_is_decided_in_this_method": true, "net_moment_μB_per_formula_unit": 0.0, "site_moments_μB": {"V": [1.94, -1.94]}, "list_of_orders": [{"order": "spins opposed in all of the V–V pairs at 3.97 Å, half at 6.02 Å and half at 6.90 Å", "energy_meV_per_magnetic_atom": -52}, {"order": "the ground state's order (spins opposed in all of the V–V pairs at 3.97 Å, all at 6.02 Å and half at 6.90 Å)", "energy_meV_per_magnetic_atom": -52}, {"order": "spins opposed in all of the V–V pairs at 3.97 Å, none at 6.02 Å and half at 6.90 Å", "energy_meV_per_magnetic_atom": -49}, {"order": "spins opposed in none of the V–V pairs at 3.97 Å, none at 6.02 Å and all at 6.90 Å", "energy_meV_per_magnetic_atom": -1.4}, {"order": "parallel spins", "energy_meV_per_magnetic_atom": 0}]}, "ground_state": {"method": "r²SCAN+U", "program": "dft", "energy_above_hull_meV_per_atom": 24}, "notes_on_the_results": {"notes": ["By their coarse meshes of k-points, the list's energies can be several meV off.", "The lowest calculated mixture of competing phases rests on the fitted energy of V, with which that metal's compounds are usually off by 0.1 eV for each of its atoms, and seldom by over 0.3. Alloys and other metal-rich compounds of V are left out in r²SCAN+U, and one of them might lower the mixture.", "Spins are opposed in all of the V–V pairs at 3.98 Å. The spins form alternating (110) layers, 3.3 Å apart. The pairs that O bridges at over 140° are V–O–V at 3.98 Å (180°), all opposed.", "This is the lowest state found from seven collinear starts. The list's distances and energies, per V, are from rougher runs with fewer k-points, on the structure relaxed from parallel spins. With the two compared states relaxed and with the full k-points, this state lies 65 meV per V below parallel spins. The order that is lowest in the list ends 1.6 meV per V above this one. The list leaves out further states, from −0.3 up. In the list, the states at −1.4 and 0 are metals.", "The electrons with a U may settle in several states, and this is the lowest that a search found in this cell."]}}